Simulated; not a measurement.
{"formula": "HgCd(SCN)4", "space_group": "I-4", "property": "phonon spectrum", "method": {"name": "harmonic phonons by finite displacements in r²SCAN", "program": "The DFT code for the forces and phonopy 4.13 for the interpolation, with our own scripts for the force constants and sums", "known_error": "In our tests of r²SCAN on insulators without moments, the highest optical frequency at Γ, without any longitudinal shift, was typically 1.3% from the measured one (91 crystals) and the entropy at 298 K 1.2% (62), with nine in ten within about 6 and 4%, but one soft polar mode was 30% too low."}, "notes": ["The force constants are from frozen waves at 4 distinct wavevectors, on a superlattice that is at least 8 Å across.", "The LO–TO splitting is from Born charges and ε∞ found by perturbation theory with r²SCAN.", "The optical frequencies at Γ are without the shift of the longitudinal modes.", "On a superlattice under 10 Å across the displacements may be off by 5% or more, since it has few of the long waves on which they rest.", "The sums over the modes are given whether or not the crystal survives to each temperature, and leave out anharmonicity and thermal expansion.", "An instability between the calculated wavevectors could be missed, as could a weak one to a uniform strain.", "The Debye temperature is that of a Debye spectrum with the same mean frequency, and can lie far from the usual one, which rests on the sound waves.", "The dispersion's lines are in the reciprocal axes of the conventional cell, and run from Γ up to the wave that doubles the primitive cell. A point with * is interpolated, which is least sure for the lowest branches, and can make a real mode imaginary. At ζ = 0 the longitudinal modes have their shift for that direction. On a superlattice under 10 Å across, a low mode with * can be off by half or more, as one was in our test of HfVGe.", "Wavevectors q are in the reciprocal axes of the conventional cell. After ≡ comes the shortest equivalent one.", "The values leave out spin–orbit coupling.", "The remaining notes are on the crystal's structure and ground state.", "The gap in r²SCAN is typically 20 to 30% too narrow, by our tests."], "values": {"has_imaginary_modes": false, "highest_frequency_cm-1": 2212, "optical_frequencies_at_gamma_cm-1": [29, 56, 56, 67, 71, 72, 72, 84, 87, 105, 105, 134, 134, 149, 150, 176, 200, 203, 203, 210, 220, 229, 229, 451, 452, 452, 452, 469, 472, 474, 474, 813, 816, 816, 819, 2166, 2180, 2180, 2202], "highest_longitudinal_frequency_at_gamma_cm-1": 2204, "frequencies_at_zone_boundary_cm-1": {"q = (1/2, 1/2, 0)": [18, 19, 39, 39, 41, 43, 71, 72, 74, 76, 86, 88, 105, 112, 132, 139, 148, 153, 175, 191, 207, 208, 213, 221, 230, 242, 451, 452, 453, 453, 470, 471, 474, 474, 813, 816, 816, 819, 2169, 2177, 2197, 2208], "q = (0, 0, 1) ≡ (1, 0, 0)": [20, 22, 22, 27, 58, 58, 62, 70, 78, 78, 79, 88, 106, 106, 138, 138, 141, 150, 174, 204, 204, 208, 214, 216, 232, 232, 451, 452, 452, 453, 472, 472, 472, 474, 813, 816, 816, 819, 2175, 2175, 2193, 2212], "q = (1/2, 0, 1/2)": [28, 35, 36, 39, 44, 47, 67, 72, 77, 79, 81, 84, 87, 119, 123, 147, 149, 159, 172, 201, 202, 209, 215, 217, 228, 230, 451, 452, 452, 453, 471, 471, 472, 472, 814, 815, 816, 818, 2176, 2178, 2180, 2182]}, "dispersion_cm-1": {"(ζ, 0, 0)": {"ζ = 0": [0, 0, 0, 29, 56, 57, 67, 71, 72, 76, 85, 87, 105, 113, 134, 143, 149, 150, 176, 200, 203, 208, 210, 220, 229, 243, 451, 452, 452, 453, 469, 472, 473, 474, 813, 816, 816, 819, 2166, 2180, 2202, 2204], "ζ = 1/2*": [12, 16, 23, 40, 42, 57, 67, 71, 74, 78, 85, 88, 106, 110, 133, 140, 147, 152, 175, 198, 203, 208, 216, 218, 231, 239, 451, 452, 452, 453, 470, 472, 473, 474, 814, 815, 816, 819, 2169, 2177, 2196, 2209], "ζ = 1": [20, 22, 22, 27, 58, 58, 62, 70, 78, 78, 79, 88, 106, 106, 138, 138, 141, 150, 174, 204, 204, 208, 214, 216, 232, 232, 451, 452, 452, 453, 472, 472, 472, 474, 813, 816, 816, 819, 2175, 2175, 2193, 2212]}, "(ζ, ζ, 0)": {"ζ = 0": [0, 0, 0, 29, 56, 57, 67, 71, 72, 76, 85, 87, 105, 113, 134, 143, 149, 150, 176, 200, 203, 208, 210, 220, 229, 243, 451, 452, 452, 453, 469, 472, 473, 474, 813, 816, 816, 819, 2166, 2180, 2202, 2204], "ζ = 1/4*": [12, 14, 24, 31, 52, 52, 69, 71, 73, 76, 85, 88, 105, 112, 133, 141, 148, 152, 175, 195, 204, 209, 214, 220, 230, 242, 451, 452, 453, 453, 470, 472, 473, 474, 813, 816, 816, 819, 2167, 2179, 2198, 2207], "ζ = 1/2": [18, 19, 39, 39, 41, 43, 71, 72, 74, 76, 86, 88, 105, 112, 132, 139, 148, 153, 175, 191, 207, 208, 213, 221, 230, 242, 451, 452, 453, 453, 470, 471, 474, 474, 813, 816, 816, 819, 2169, 2177, 2197, 2208]}, "(0, 0, ζ)": {"ζ = 0": [0, 0, 0, 31, 56, 56, 67, 72, 72, 85, 85, 98, 105, 105, 134, 134, 150, 150, 176, 200, 203, 203, 217, 220, 229, 229, 452, 452, 452, 452, 470, 472, 473, 473, 813, 816, 816, 819, 2172, 2180, 2180, 2202], "ζ = 1/2*": [34, 34, 36, 38, 44, 44, 72, 72, 73, 77, 84, 84, 87, 118, 122, 148, 148, 158, 171, 203, 203, 208, 215, 219, 228, 228, 451, 452, 452, 453, 471, 472, 472, 472, 814, 816, 816, 818, 2176, 2176, 2181, 2183], "ζ = 1": [20, 22, 22, 27, 58, 58, 62, 70, 78, 78, 79, 88, 106, 106, 138, 138, 141, 150, 174, 204, 204, 208, 214, 216, 232, 232, 451, 452, 452, 453, 472, 472, 472, 474, 813, 816, 816, 819, 2175, 2175, 2193, 2212]}}, "density_of_states": {"bin_width_cm-1": 200, "percent_of_modes": [47, 15, 19, 0, 10, 0, 0, 0, 0, 0, 9, 1]}, "mean_frequency_cm-1": 448, "mean_frequency_by_element_cm-1": {"Hg": 57, "Cd": 106, "C": 748, "N": 539, "S": 242}, "debye_temperature_of_the_mean_frequency_K": 860, "widest_gap_cm-1": 1347, "branch_groups": [{"branches": 18, "range_cm-1": [0, 159], "kinetic_energy_percent": {"N": 34, "S": 27, "Hg": 15, "Cd": 12, "C": 12}}, {"branches": 1, "range_cm-1": [171, 176], "kinetic_energy_percent": {"S": 73, "N": 19}}, {"branches": 5, "range_cm-1": [191, 221], "kinetic_energy_percent": {"S": 69, "N": 12}}, {"branches": 2, "range_cm-1": [228, 243], "kinetic_energy_percent": {"S": 46, "Cd": 28, "N": 14, "C": 11}}, {"branches": 4, "range_cm-1": [451, 453], "kinetic_energy_percent": {"C": 74, "N": 21}}, {"branches": 4, "range_cm-1": [469, 474], "kinetic_energy_percent": {"C": 74, "N": 17}}, {"branches": 4, "range_cm-1": [813, 819], "kinetic_energy_percent": {"N": 40, "S": 36, "C": 24}}, {"branches": 4, "range_cm-1": [2166, 2212], "kinetic_energy_percent": {"C": 59, "N": 41}}], "zero_point_energy_meV_per_atom": 83.4, "vibrational_free_energy_meV_per_atom": {"50 K": 82, "100 K": 77, "200 K": 59, "298 K": 33, "600 K": -84, "1000 K": -290}, "vibrational_entropy_J_per_K_mol_atoms": {"50 K": 5.7, "100 K": 12.4, "200 K": 22.3, "298 K": 29.4, "600 K": 43.6, "1000 K": 55.1}, "isochoric_heat_capacity_J_per_K_mol_atoms": {"50 K": 7.3, "100 K": 12.0, "200 K": 16.5, "298 K": 18.8, "600 K": 21.7, "1000 K": 23.2}, "isochoric_specific_heat_at_298_K_J_per_g_K": 0.483, "mean_on_site_force_constant_N_per_m": {"Hg": 69, "Cd": 132, "C": 773, "N": 643, "S": 220}, "rms_displacement_along_one_axis_at_298_K_Å": {"Hg": 0.198, "Cd": 0.206, "C": 0.196, "N": 0.237, "S": 0.204}, "rms_displacement_along_one_axis_at_0_K_Å": {"Hg": 0.048, "Cd": 0.054, "C": 0.075, "N": 0.091, "S": 0.069}, "rms_displacement_by_axis_at_298_K_Å": {"Hg": {"c": 0.225, "perpendicular to c": 0.183}, "Cd": {"c": 0.242, "perpendicular to c": 0.185}, "C": {"c": 0.215, "perpendicular to c": 0.186}, "N": {"c": 0.272, "perpendicular to c": 0.218}, "S": {"c": 0.216, "perpendicular to c": 0.198}}}, "measured": ["Measured: highest zone-centre phonon 2120 cm⁻¹ (FTIR absorption)."], "structure": {"cell": {"a": 11.626, "c": 4.241}, "sites": [["Hg", "2a", 0, 0, 0], ["Cd", "2c", 0, 0.5, 0.25], ["C", "8g", 0.0826, 0.2635, 0.8651], ["N", "8g", 0.0509, 0.3489, 0.98], ["S", "8g", 0.1292, 0.1457, 0.6967]], "relaxed_in": "r²SCAN", "starting_structure": "a calculated one from the Materials Project"}, "ground_state": {"method": "r²SCAN", "program": "dft", "energy_above_hull_meV_per_atom": 306, "magnetic_order": "none"}, "notes_on_the_results": {"notes": ["The zone's boundary is listed only where a wave doubles the cell. The softest mode there has 78% of its kinetic energy on Hg and 16% on S, and moves the atoms mostly along c. Hg moves furthest."]}, "run_times": {"this_property": ["r²SCAN single point, 23 runs (14 atoms, 64 k-points): 18 to 32 s each on 4 vCPUs, summing to 8.6 min.", "r²SCAN single point, 74 runs (28 atoms, 32 k-points): 8 to 25 s each on 16 vCPUs, summing to 16 min.", "r²SCAN DFPT permittivity and Born charges with their ground state (14 atoms, 81 k-points, further k-points of its own for the field's response): 10 s on 16 vCPUs (AMD EPYC).", "phonopy, phonon spectrum and thermal properties from given force constants (14 atoms): 14 s on 4 vCPUs (Intel Xeon).", "phonopy, phonon density of states from given force constants (14 atoms): 7 s on 4 vCPUs (Intel Xeon).", "phonopy, phonon dispersion from given force constants (14 atoms): 2 s on 4 vCPUs (Intel Xeon).", "Together these used 5.0 vCPU-hours."]}}